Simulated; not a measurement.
{"formula": "C8H10Ag2N6O4S", "space_group": "C2/c", "property": "effective masses", "method": {"name": "r²SCAN+rVV10 without spin–orbit coupling or phonons, as the bare bands' conductivity masses, averaged over each edge's carriers at 300 K", "program": "The DFT code and BoltzTraP2 26.3.1"}, "notes": ["A carrier's mass is the harmonic mean over directions.", "The distance to the next band is the least at one k-point, among the states within 0.1 eV of the edge.", "Coordinates of k are in the reciprocal axes of the conventional cell.", "The remaining notes are on the crystal's structure and ground state.", "r²SCAN+rVV10 puts Cu's and Ag's filled d levels too high, so such a compound's gap is typically 0.6 to 1.1 eV too narrow, and can close."], "caution": "Some of these results are doubtful; see the notes after them.", "structure": {"cell": {"a": 13.582, "b": 8.248, "c": 11.159, "beta": 108.29}, "sites": [["Ag", "8f", 0.2429, 0.1961, 0.2944], ["C", "8f", 0.0682, 0.2938, 0.9642], ["C", "8f", 0.1124, 0.4128, 0.0523], ["C", "8f", 0.1132, 0.2692, 0.8705], ["C", "8f", 0.2292, 0.4751, 0.9492], ["O", "8f", 0.0432, 0.0399, 0.1704], ["O", "8f", 0.0833, 0.249, 0.3324], ["N", "8f", 0.1917, 0.4964, 0.5452], ["N", "8f", 0.1921, 0.0705, 0.5613], ["N", "8f", 0.1932, 0.3581, 0.8619], ["H", "8f", 0.0058, 0.2181, 0.9722], ["H", "8f", 0.084, 0.436, 0.1315], ["H", "8f", 0.087, 0.1732, 0.8012], ["H", "8f", 0.1446, 0.0178, 0.6055], ["H", "8f", 0.1529, 0.1324, 0.4807], ["S", "4e", 0, 0.1432, 0.25]], "relaxed_in": "r²SCAN+rVV10", "starting_structure": "a measured one from the Crystallography Open Database"}, "values": {"electron_mass_mₑ": 5.8, "electron_masses_by_direction_mₑ": {"at 7° from [101]": 2.8, "along b": 8.9, "at 19° from [10−1]": 26}, "electron_density_of_states_mass_mₑ": 9.0, "effective_density_of_conduction_states_at_300_K_per_cm3": 6.8e+20, "conduction_bottom_at": "zone-boundary point k = (0.5, 0.5, −0.5)", "distance_to_the_next_conduction_band_eV": 0.0, "hole_mass_mₑ": 3.1, "hole_masses_by_direction_mₑ": {"at 10° from c": 1.2, "along b": 14, "at 10° from the normal to the bc plane": 16}, "hole_density_of_states_mass_mₑ": 5.6, "effective_density_of_valence_states_at_300_K_per_cm3": 3.3e+20, "valence_top_at": "Γ", "distance_to_the_next_valence_band_eV": 0.0}, "ground_state": {"method": "r²SCAN+rVV10", "program": "dft", "energy_above_hull_meV_per_atom": 191, "magnetic_order": "none"}, "notes_on_the_results": {"on_the_method": {"known_error": "We have no test on bands as narrow as its electrons' and holes', whose masses depend strongly on the functional, and whose real carriers often hop as small polarons."}}, "run_times": {"this_property": ["r²SCAN+rVV10 single point with band energies, 6 runs (62 atoms, 18 k-points): from 11 s (bands at 22 k-points) to 1.7 min (bands at 320 k-points) on 16 vCPUs, summing to 5.2 min.", "BoltzTraP2, band interpolation and Boltzmann transport (62 atoms, 9 bands, 503 irreducible k-points): 15 s on 4 vCPUs (AMD EPYC).", "Together these used 85 vCPU-minutes."]}}